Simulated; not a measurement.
{"step": "CH3CHCH2* → CH3CCH2* + H*", "face": "Co(0001)", "about": "Part of a network of reactions for the thermal atomic layer deposition of Co on itself. The slab was cut from the crystal at rev-vdW-DF2's lattice (a = 2.478, c = 4.003 Å), and is 6.0 Å thick, with its lowest 50% of atoms held. It's a magnet in rev-vdW-DF2, with up to 1.7 μB on an atom, and the learned potentials that proposed its structures take no spin. In rev-vdW-DF2's tests of this slab with Cl, CO and an adatom, a finer k-mesh than the energies' moved an energy of adsorption by up to 0.02 eV (1.2%), a wider cell (where the site was the same) by 0.01 eV (0.7%), and more held layers by 0.02 eV (0.9%), where the percentages are of those energies' mean size. r²SCAN+rVV10 makes the clean slab a stronger magnet than rev-vdW-DF2 does (1.80 μB an atom against 1.67), and can stand apart on it: counted from CH₄ and H₂, it puts a C atom 0.67 eV higher, against at most 0.13 on the pure metals without spin.", "method": "Plane-wave PAW DFT in our DFT code. rev-vdW-DF2 made the structures and vibrations, from starts that learned potentials proposed, and r²SCAN+rVV10, optB88-vdW and RPBE are single points on those structures. optB88-vdW is close kin to rev-vdW-DF2, so their agreement shows little, and RPBE has no dispersion, so it binds large fragments too weakly. A star marks what is adsorbed. Each fragment is alone in its cell on a clean face, where a film that grows is crowded and rough. Energies are electronic, with no zero-point energy unless they say so. The slab is Co64, with its lowest 32 atoms held, in a cell of 0.85 nm² by 22.5 Å, with a dipole correction. Its k-mesh is 2×2 shifted for structures and 3×3 shifted for energies, which are extrapolated from a Gaussian smearing of 0.2 eV. Each energy had a search for lower electronic states. rev-vdW-DF2's also tested for a magnet, and the other methods have spin only where it found one. Wavenumbers are with the slab held still, so by the reduced mass the stretch of a bond to one of its atoms is too low, by up to about half where that atom is much the lighter. Reactants and products are each at their lowest found, and apart, from runs that aren't among those timed here. Free molecules and solids were relaxed in rev-vdW-DF2 too, in cells and meshes of their own, and each method has one cutoff for them and the slab. Atoms count as bonded within 1.22 times the sum of their covalent radii plus 0.1 Å, and hollows of different stacking aren't told apart.", "search": "The learned potential PET-MAD began 18 scans and 40 guesses with the bonds half made, and refined the lowest, which it also tried at 24 other places. Another learned potential climbed from 32 copies of the lowest tops. DFT tried 2 of the lowest paths, and a lower one may exist. Moves between sites and conformers are taken to be faster than the step. One calculator jumped between all these structures, which is the likely cause of any warning on its trajectory's energy.", "known_errors": ["Against 15 barriers of small molecules on Ru, Rh, Ir and NiAl, derived from measurements (three are those of functionals that match molecular beams, one of them RPBE), the mean absolute error was 0.41 eV (46% of the mean size) in rev-vdW-DF2, 0.50 (55%) in r²SCAN+rVV10, 0.35 (39%) in optB88-vdW and 0.16 (18%) in RPBE. On average rev-vdW-DF2 put the 7 from the gas 0.56 eV (77%) too low, the 5 splittings on the surface 0.29 eV (31%) too low and the 3 recombinations 0.28 eV (22%) too high. In rev-vdW-DF2, 29 differences between them of over 0.2 eV (0.87 on average) were 58% off, and 86% had the right sign. So rev-vdW-DF2 missed our pass mark (0.2 eV and 25%, with differences under 50% off and 85% right in sign). RPBE met it. Trends between faces are barely tested. No measured case had a halogen, a precursor or a large ligand, or was on Mo or a silicide.", "A random 162 steps were searched again on PET-MAD alone, about three times as hard and from another seed. In rev-vdW-DF2 its top was over 0.1 eV lower (about 14% of a typical barrier) in 24, and that much higher in 11. Only 10 of the lower ones were converged saddles that lead to the products, and those were at most 0.5 eV lower.", "As a test of the program alone, VASP made r²SCAN+rVV10 single points on the same structures for 1099 steps of smaller fragments without spin. Its barriers differed from our DFT code's by a mean 0.004 eV (0.6% of their mean size), and by at most 0.03."], "outcome": "The top is a saddle that was converged on DFT's forces, with a negative curvature along its mode. DFT relaxations from its two sides gave the structures before and after it. Those could stop at 0.05 eV/Å, so either may be a shelf and no true minimum.", "top_above_the_reactants_eV": {"rev-vdW-DF2": 0.52, "r²SCAN+rVV10": 0.66, "optB88-vdW": 0.6, "RPBE": 0.68, "range": "0.16 eV, 26% of their mean size (0.14 eV without RPBE)"}, "top_above_the_free_molecule_eV": {"rev-vdW-DF2": -0.63, "r²SCAN+rVV10": -0.68, "optB88-vdW": -0.46, "RPBE": 0.6, "range": "1.28 eV, 216% of their mean size (0.22 eV without RPBE)", "signs": "differ, but only by RPBE's"}, "reaction_energy_eV": {"rev-vdW-DF2": 0.07, "r²SCAN+rVV10": 0.22, "optB88-vdW": 0.15, "RPBE": 0.23, "range": "0.16 eV, 96% of their mean size (0.15 eV without RPBE)", "signs": "agree"}, "rates": {"about": "By transition-state theory, at kT/h over the highest in free energy of the top and the two sides, with no tunnelling, diffusion or count of equivalent paths. Where two fragments meet, a constant is per site, and is to be multiplied by both coverages. The adsorbate's atoms vibrate harmonically on a rigid slab, with imaginary modes and those under 50 cm⁻¹ raised to that, which understates the entropy of what is loosely bound.", "°C": [200, 300, 400], "forward": {"rev-vdW-DF2_zero_point_change_to_the_top_eV": -0.16, "rev-vdW-DF2_prefactor_over_the_top_at_300_°C_per_s": "6.4e+12", "log10_rate_constant_per_s": {"rev-vdW-DF2": [8.9, 9.6, 10.2], "r²SCAN+rVV10": [7.3, 8.3, 9.1], "optB88-vdW": [8.0, 8.9, 9.5], "RPBE": [7.2, 8.2, 9.0], "range": [1.7, 1.4, 1.2], "range_without_RPBE": [1.6, 1.3, 1.1]}}, "backward": {"rev-vdW-DF2_zero_point_change_to_the_top_eV": -0.01, "rev-vdW-DF2_prefactor_over_the_top_at_300_°C_per_s": "1.0e+13", "log10_rate_constant_per_s": {"rev-vdW-DF2": [8.3, 9.2, 9.8], "r²SCAN+rVV10": [8.3, 9.2, 9.8], "optB88-vdW": [8.2, 9.1, 9.7], "RPBE": [8.3, 9.1, 9.8], "range": [0.1, 0.1, 0.1], "range_without_RPBE": [0.1, 0.1, 0.1]}}, "from_the_gas": {"about": "Of an ideal gas that is trapped at every collision, and then either leaves or takes this step, on 15 sites a nm².", "collisions_per_site_and_s_at_10_Pa": [12000.0, 11000.0, 10000.0], "log10_chance_per_collision": {"rev-vdW-DF2": [0.0, 0.0, 0.0], "r²SCAN+rVV10": [0.0, 0.0, 0.0], "optB88-vdW": [0.0, -0.1, -0.4], "RPBE": [-9.8, -8.8, -8.1], "range": [9.8, 8.8, 8.1], "range_without_RPBE": [0.0, 0.1, 0.4]}}}, "in_rev-vdW-DF2": {"apart": {"CH3CHCH2*": "C to 3 Co; C to 1 Co", "CH3CCH2*": "C to 2 Co (×2); H to 1 Co", "H*": "H to 3 Co"}, "along_the_path": {"before": {"eV_against_the_top_on_the_structures_mesh": -0.43, "parting_C4–H5_Å": 1.13, "bonded": "C to 2 Co (×2)"}, "top": {"eV_against_the_top_on_the_structures_mesh": 0.0, "parting_C4–H5_Å": 1.64, "bonded": "C to 2 Co (×2); H to 1 Co (×2)"}, "after": {"eV_against_the_top_on_the_structures_mesh": -0.44, "parting_C4–H5_Å": 2.67, "bonded": "C to 2 Co (×2); H to 1 Co; H to 3 Co"}}, "at_the_top": {"bonds_to_the_slab_Å": {"C1–Co(s)": [2.06, 2.17], "H2–Co(s)": [1.81], "C4–Co(s)": [1.93, 2.05], "H5–Co(s)": [1.53]}, "own_bonds_Å": {"C1–H2": 1.15, "C1–H3": 1.1, "C1–C4": 1.44, "C4–C6": 1.51, "C6–H7": 1.1, "C6–H8": 1.1, "C6–H9": 1.1}, "bader_charge_e": -0.5, "bader_charges_e": {"C1": -0.27, "H2": 0.01, "H3": 0.04, "C4": -0.27, "H5": -0.08, "C6": 0.02, "H7": 0.02, "H8": 0.0, "H9": 0.02}, "work_function_eV": {"clean": 5.21, "with_it": 4.4}, "d_band_centre_of_the_bonded_atoms_when_clean_eV": -1.39, "moment_of_the_cell_μB": {"clean": 106.89, "with_it": 105.13}, "largest_move_of_a_slab_atom_Å": 0.1, "wavenumbers_cm-1": "815i 109 139 185 215 245 355 414 492 514 710 881 904 982 1001 1089 1209 1348 1395 1409 1420 1826 2457 2880 2937 2982 2985", "structure_Å": "C1 0.00 0.00 1.77; H2 -1.14 0.06 1.81; H3 0.32 -0.72 2.53; C4 0.70 1.25 1.63; H5 -0.44 2.43 1.52; C6 1.64 1.73 2.71; H7 2.17 0.87 3.16; H8 2.39 2.45 2.36; H9 1.06 2.23 3.51; Co(s) 1.21 -0.01 0.09; Co(s) -1.28 -0.06 0.01; Co(s) 0.02 2.18 0.08"}}, "notes": ["No barrier was sought between the gas and its adsorbed state."], "run_times": ["a search for a fragment's poses with the learned potential PET-MAD (73 atoms): 361 s on 16 vCPUs (Intel Xeon).", "a search for a step's saddles with the learned potential PET-MAD (73 atoms): 627 s on 16 vCPUs (Intel Xeon).", "rev-vdW-DF2 search for a saddle and its ends in our DFT code, with the learned potential PET-MAD choosing the steps (73 atoms): 1,420 s on 16 vCPUs (Intel Xeon).", "rev-vdW-DF2 relaxation of a slab in our DFT code (64 atoms): 82 s on 16 vCPUs (Intel Xeon).", "rev-vdW-DF2 single point on a slab in our DFT code, with a search for lower electronic states, 3 runs (64 to 73 atoms): 138 to 300 s each on 16 vCPUs (Intel Xeon).", "r²SCAN+rVV10 single point on a slab in our DFT code, with a search for lower electronic states, 2 runs (64 to 73 atoms): 241 to 302 s each on 16 vCPUs (AMD EPYC).", "optB88-vdW single point on a slab in our DFT code, with a search for lower electronic states, 2 runs (64 to 73 atoms): 244 to 277 s each on 16 vCPUs (AMD EPYC, Intel Xeon).", "RPBE single point on a slab in our DFT code, with a search for lower electronic states, 2 runs (64 to 73 atoms): 124 to 492 s each on 16 vCPUs (AMD EPYC, Intel Xeon).", "searches for saddles and their ends with a learned potential, and not DFT (73 atoms): 23 s on one shared H100.", "rev-vdW-DF2 force constants of an adsorbate by finite differences in our DFT code, 2 runs (73 atoms): 524 to 1,665 s each on 16 vCPUs (AMD EPYC, Intel Xeon)."]}